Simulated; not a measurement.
{"formula": "ZrRh3", "space_group": "Pm-3m", "property": "relaxed structure and ground state", "method": {"name": "PBE", "program": "dft", "in_general": "The crystal is relaxed with density functional theory in a plane-wave PAW code, using PBE, a GGA functional, with spin. DFT starts from a learned potential's guess (PET-MAD or PET-OMat) where that lies near the starting structure, and from the starting structure too where the guess goes far. A few collinear magnetic orders are tried wherever a moment survives, and the relaxation keeps the starting symmetry unless such an order lowers it. All this is at 0 K, for perfectly ordered crystals, without zero-point energy, spin–orbit coupling, a Hubbard U or long-range dispersion forces."}, "values": {"volume_Å3_per_atom": 15.47, "density_g_per_cm3": 10.73, "formation_energy_eV_per_atom": -0.693, "band_gap_eV": 0.0, "magnetic_order": "none"}, "structure": {"cell": {"a": 3.955}, "sites": [["Zr", "1a", 0, 0, 0], ["Rh", "3c", 0, 0.5, 0.5]], "relaxed_in": "PBE", "starting_structure": "a measured one from the Crystallography Open Database", "before_relaxation": {"space_group": "Pm-3m", "cell": {"a": 3.92}, "sites": [["Zr", "1a", 0, 0, 0], ["Rh", "3c", 0, 0.5, 0.5]]}}, "measured": ["Measured at an unlisted temperature: a = 3.920 Å (Institute of Physics Conference Series 37, 85, 1978; COD 1539035). The relaxed volume is 2.7% larger."], "notes_on_the_results": {"notes": ["Relaxed ZrRh₃: space group Pm-3m, 4 atoms in the primitive cell, 15.47 Å³ per atom, 10.73 g/cm³", "Neighbours: Zr has 12 Rh at 2.80 Å [cuboctahedron]. Rh has 4 Zr at 2.80 Å and 8 Rh at 2.80 Å [cuboctahedron]. The shortest Zr–Zr distance is 3.96 Å.", "Formation energy: −0.693 eV per atom, from hcp Zr (space group P6_3/mmc) and fcc Rh (space group Fm-3m).", "Magnetism: no moments. No lower state came from starting with parallel or opposed spins.", "Band gap (PBE): none, so it is a metal. The density of states at the Fermi level, averaged over about 0.1 eV, is 0.92 per eV per atom."]}, "run_times": {"this_calculation": ["PBE single point, 11 runs: from 1 s (4 atoms, 500 k-points, light settings) to 15 s (8 atoms, 432 k-points, spin-polarised, light settings) on 4 vCPUs (AMD EPYC), summing to 48 s.", "PBE relaxation, 2 runs (4 atoms, 5 steps): 6 s (686 k-points) and 15 s (3,456 k-points) on 4 vCPUs (AMD EPYC).", "PBE single point with band energies (4 atoms, 686 k-points, bands at 140 k-points): 2 s on 4 vCPUs (AMD EPYC).", "Together these used 4.7 vCPU-minutes."]}}